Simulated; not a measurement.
{"formula": "CaMgSi", "space_group": "Pnma", "property": "electric field gradients and quadrupole couplings", "method": {"name": "r²SCAN", "program": "dft", "known_error": "In our tests on 74 crystals, 83 quadrupole couplings of various elements lay typically 10% from the measured ones, and within 25% four times in five, though small ones can be far off."}, "notes": ["The gradients are for atoms at rest. Vzz is the tensor's principal value of largest size. A coupling is the size of eQVzz/h, for the isotope's tabulated quadrupole moment Q (Stone, IAEA, INDC(NDS)-0833, 2021)."], "caution": "The crystal's structure or ground state is in some doubt; see the notes after the results.", "values": {"sites": {"Ca": {"Vzz_1e21_V_per_m2": 1.24, "asymmetry": 0.26, "isotope": "43Ca", "quadrupole_coupling_size_MHz": 1.23, "highest_NQR_line_MHz": 0.261}, "Mg": {"Vzz_1e21_V_per_m2": 0.51, "asymmetry": 0.35, "Vzz_axis": "at 84° to its shortest bond (to Si)", "isotope": "25Mg", "quadrupole_coupling_size_MHz": 2.45, "highest_NQR_line_MHz": 0.719}, "Si": {"Vzz_1e21_V_per_m2": 1.89, "asymmetry": 0.19}}}, "structure": {"cell": {"a": 7.472, "b": 4.425, "c": 8.275}, "sites": [["Ca", "4c", 0.0188, 0.25, 0.181], ["Mg", "4c", 0.1434, 0.25, 0.5638], ["Si", "4c", 0.2709, 0.25, 0.886]], "relaxed_in": "r²SCAN", "starting_structure": "a measured one from the Crystallography Open Database"}, "ground_state": {"method": "r²SCAN", "program": "dft", "energy_above_hull_meV_per_atom": 0, "magnetic_order": "none"}, "notes_on_the_results": {"notes": ["The remaining notes are on the crystal's structure and ground state.", "Learned potentials relaxed some other structures of this formula and put them higher, and DFT didn't calculate them, so one may still be lower.", "In r²SCAN, a gap as narrow as this crystal's is often half the real one, or less."]}, "run_times": {"this_property": ["r²SCAN single point with electric field gradients (12 atoms, 144 k-points): 14 s on 4 vCPUs (AMD EPYC)."]}}